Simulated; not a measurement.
{"material": "amorphous SiO₂/largely crystalline HfO₂ with an oxide layer of 75% Na and 25% Li", "family": "dipole layers between amorphous silica and largely crystalline hafnia", "design": {"dopant": "Li", "codopant": "Na", "share": 75}, "added_cations_1e14_per_cm2": {"Li": 1.81, "Na": 5.44}, "method": "Learned potentials made this structure. NEP89 quenched the two films, and PET-MAD relaxed them, and then, with every mass set to 25 u, melted the middle of the stack at 5000 K, held it at 3200 K for 4.5 ps, cooled it to 1400 K in 9 ps and then to 100 K, and relaxed it. r²SCAN at 500 eV (PAW, Γ point, dipole correction) then relaxed it for up to 12 steps, towards 0.12 eV/Å. Atoms tagged 0 stayed where the potentials put them, and those tagged 2 moved as one body. The undoped stacks' and crystalline oxides' values were calculated beforehand in the DFT code, with the same PAW files. A threshold shift is the vacuum step of a blank, which is the same stack with a layer of HfO₂, less this stack's.", "check_against_measurements": "This method missed its check: for six elements, differences between mean shifts were 0.32 V off, where 0.25 was allowed and predicting no change gives 0.44. That supports a large change's direction, and not its size. The other quantities are unchecked. No measured shift was compared for Li. No measured shift was compared for Na.", "limits": "There is no silicon channel, gate metal or fixed charge, and the layer was put at the interface by hand. The potentials have no explicit long-range electrostatics. PET-MAD's energies favour large dipoles more than r²SCAN's do, so it probably exaggerates differences between layers. The slab's free faces can set its gap. The melt's height is fixed by an assumed volume for each oxide, which the added thickness mostly repeats.", "note": "This is one small glass. Its step scatters from glass to glass by 0.6 to 1.2 V, depending on the layer, so only the mean of many is a prediction. A state's shares are as the DFT code divides it among the atoms, and another division would give other shares.", "zero_of_the_shifts": "The blank only adds HfO₂ to HfO₂, which should shift nothing, yet its vacuum step lies 0.26 ± 0.05 V from that of the stack with no layer, for an unknown cause. So the zero of these shifts is unsure by about that much, and those from the blank were mostly more negative than the measured ones.", "threshold_shift_of_all_cells_V": {"mean": -1.454, "standard_error": 0.088, "cells": 125, "mean_from_the_stack_with_no_layer": -1.189}, "r2SCAN": {"vacuum_step_hafnia_less_silica_eV": 1.751, "slab_gap_eV": 2.561, "highest_filled_state_shares": {"O": 0.95, "Si": 0.0, "Hf": 0.05, "Na": 0.0, "Li": 0.0}, "lowest_empty_state_shares": {"O": 0.69, "Si": 0.24, "Hf": 0.01, "Na": 0.05, "Li": 0.01}, "threshold_shift_V": -3.34, "largest_force_left_eV_per_angstrom": 0.294, "dopants": {"Li": {"effective_coordination_number": 2.77, "oxygen_bond_angstrom": 1.927, "share_of_its_oxygens_on_Si": 0.4, "share_of_its_oxygens_on_Hf": 0.8}, "Na": {"effective_coordination_number": 3.75, "oxygen_bond_angstrom": 2.321, "share_of_its_oxygens_on_Si": 0.45, "share_of_its_oxygens_on_Hf": 0.55}}, "Si_O_Si_bridges": 46, "oxygens_on_one_Si": 4, "O_O_bonds": 0}, "structure_from_the_learned_potentials": {"cell_angstrom": [10.5, 10.5, 28.0], "elements": "O Si O O Si O O O O O O O Si Si O O Si Si O O Si O O O O O O Si Si O Si Si O Si Si Si O Si O O O Si Si O O O O O Si Si O O Si Si O O O O O O Si O O O O Si O O O O Si O O O O Hf O O Hf O O O O O O O Hf O O O O O O Hf O O O O Hf O O O Hf Hf O O Hf Hf O O O O O O O O Hf O Hf O Hf Hf O Hf O Hf O Hf O Hf Hf O Hf O O Hf O Hf Hf O O Hf O Hf Na O Na Na O Li Li O Na O Na Na", "tags": "111010100010011100000100100111111011000101011111000100100001010010110010122222112211112221212122112212111122211111121222122221212111212122211211111111111111", "positions_angstrom": [[2.648, 5.243, 10.399], [1.96, 7.934, 11.934], [10.102, 1.898, 11.097], [10.174, 3.996, 5.216], [5.843, 1.31, 11.879], [6.128, 1.006, 5.694], [5.682, 1.239, 10.251], [4.032, 7.667, 8.317], [0.287, 7.834, 7.532], [8.171, 8.088, 7.882], [5.58, 10.281, 12.427], [9.475, 1.37, 5.607], [5.433, 10.312, 6.588], [3.149, 3.959, 9.492], [8.465, 7.653, 11.918], [8.908, 10.184, 11.662], [9.619, 8.668, 8.282], [2.504, 10.096, 6.85], [2.319, 4.42, 5.594], [2.261, 8.677, 6.048], [0.765, 8.012, 5.988], [6.878, 6.87, 9.944], [1.303, 0.606, 6.477], [10.314, 9.224, 5.377], [0.492, 8.626, 12.231], [5.412, 8.695, 6.271], [7.575, 3.194, 5.518], [2.222, 4.967, 11.954], [4.721, 9.012, 11.88], [4.425, 3.347, 10.129], [7.033, 6.9, 11.581], [8.664, 1.173, 11.064], [10.009, 4.151, 9.838], [4.936, 7.294, 7.013], [3.246, 2.433, 13.0], [0.519, 3.166, 10.627], [6.409, 2.52, 7.82], [6.594, 1.3, 8.882], [6.242, 6.45, 7.46], [1.788, 2.932, 9.606], [8.523, 5.543, 8.44], [9.559, 8.726, 11.421], [10.264, 0.127, 6.261], [8.09, 1.243, 9.534], [0.907, 4.014, 11.946], [1.808, 8.104, 18.17], [4.952, 2.234, 12.851], [5.719, 7.77, 12.06], [9.132, 2.937, 5.924], [0.816, 5.0, 5.848], [6.099, 10.469, 8.071], [2.165, 7.971, 10.318], [6.217, 2.586, 6.195], [9.75, 4.507, 8.314], [1.964, 6.45, 12.561], [9.269, 3.171, 7.529], [0.504, 5.069, 7.446], [4.152, 6.164, 6.137], [0.719, 6.55, 5.284], [4.335, 9.325, 10.325], [3.755, 4.588, 6.367], [3.299, 4.118, 12.814], [2.544, 9.824, 8.442], [3.454, 4.271, 7.931], [9.864, 8.551, 9.856], [7.463, 6.754, 8.453], [2.605, 1.472, 11.903], [7.444, 1.7, 12.058], [3.888, 0.28, 6.447], [4.923, 3.544, 5.869], [3.252, 8.633, 9.327], [9.679, 10.195, 7.724], [9.806, 9.538, 16.996], [2.845, 2.418, 20.764], [0.12, 2.41, 20.959], [4.25, 7.659, 21.254], [2.878, 0.661, 22.715], [8.129, 0.662, 22.715], [5.998, 1.916, 16.369], [0.688, 7.528, 15.208], [0.113, 5.906, 20.963], [8.123, 4.16, 22.73], [9.117, 4.271, 19.036], [3.648, 4.138, 19.029], [3.256, 8.723, 12.607], [9.372, 2.294, 16.508], [9.496, 4.157, 21.254], [2.873, 4.158, 22.724], [0.439, 0.655, 22.774], [1.033, 5.489, 17.961], [2.837, 5.904, 20.767], [9.589, 7.691, 19.169], [8.087, 5.904, 20.769], [2.797, 5.997, 18.631], [8.096, 2.42, 20.768], [0.12, 9.404, 20.955], [4.292, 0.6, 19.174], [8.937, 6.004, 16.593], [1.587, 2.409, 22.346], [8.126, 7.657, 22.72], [5.933, 6.856, 15.362], [5.685, 7.664, 22.784], [3.45, 9.346, 18.482], [8.867, 2.371, 18.39], [9.601, 0.646, 19.156], [3.551, 5.882, 16.755], [4.249, 4.161, 21.254], [6.838, 2.412, 22.351], [5.366, 9.409, 20.962], [2.484, 2.102, 14.369], [7.018, 1.826, 18.022], [4.124, 7.554, 19.182], [8.127, 8.74, 14.714], [0.467, 4.212, 15.055], [4.524, 9.093, 16.804], [0.435, 7.658, 22.779], [0.324, 5.784, 16.203], [5.689, 0.661, 22.776], [9.501, 7.655, 21.251], [5.682, 4.16, 22.783], [10.015, 9.167, 15.174], [4.255, 0.662, 21.25], [2.874, 7.657, 22.721], [6.833, 5.91, 22.354], [5.37, 2.413, 20.961], [3.0, 2.181, 18.523], [5.363, 5.912, 20.968], [0.268, 9.389, 18.667], [2.844, 9.408, 20.766], [5.435, 5.36, 16.567], [6.419, 8.668, 16.156], [6.491, 5.383, 18.151], [1.586, 9.405, 22.346], [6.019, 3.757, 15.523], [8.096, 9.408, 20.767], [8.266, 6.211, 18.502], [0.432, 4.156, 22.78], [9.506, 0.657, 21.249], [6.836, 9.409, 22.348], [1.864, 0.191, 18.419], [6.419, 0.192, 15.479], [1.582, 5.904, 22.35], [1.478, 2.607, 17.352], [0.679, 2.324, 15.628], [3.059, 7.779, 15.577], [4.203, 2.067, 16.968], [6.878, 10.079, 19.049], [7.99, 6.286, 14.431], [7.014, 5.468, 12.206], [7.314, 10.255, 13.917], [1.518, 0.684, 13.251], [0.249, 0.425, 14.594], [3.328, 1.176, 9.881], [7.219, 8.06, 17.769], [6.359, 4.359, 10.205], [5.541, 4.394, 13.411]]}, "structure_after_r2SCAN": {"cell_angstrom": [10.5, 10.5, 28.0], "elements": "O Si O O Si O O O O O O O Si Si O O Si Si O O Si O O O O O O Si Si O Si Si O Si Si Si O Si O O O Si Si O O O O O Si Si O O Si Si O O O O O O Si O O O O Si O O O O Si O O O O Hf O O Hf O O O O O O O Hf O O O O O O Hf O O O O Hf O O O Hf Hf O O Hf Hf O O O O O O O O Hf O Hf O Hf Hf O Hf O Hf O Hf O Hf Hf O Hf O O Hf O Hf Hf O O Hf O Hf Na O Na Na O Li Li O Na O Na Na", "tags": "111010100010011100000100100111111011000101011111000100100001010010110010122222112211112221212122112212111122211111121222122221212111212122211211111111111111", "positions_angstrom": [[2.761, 5.243, 10.383], [2.026, 7.977, 11.968], [10.205, 1.937, 10.99], [10.174, 3.996, 5.216], [6.046, 1.34, 11.925], [6.128, 1.006, 5.694], [5.799, 1.251, 10.296], [4.032, 7.667, 8.317], [0.287, 7.834, 7.532], [8.171, 8.088, 7.882], [5.53, 10.404, 12.465], [9.475, 1.37, 5.607], [5.433, 10.312, 6.588], [3.201, 3.945, 9.484], [8.505, 7.706, 11.964], [9.048, 10.229, 11.522], [9.619, 8.668, 8.282], [2.504, 10.096, 6.85], [2.319, 4.42, 5.594], [2.261, 8.677, 6.048], [0.765, 8.012, 5.988], [6.933, 6.95, 9.952], [1.303, 0.606, 6.477], [10.314, 9.224, 5.377], [0.547, 8.632, 12.229], [5.412, 8.695, 6.271], [7.575, 3.194, 5.518], [2.352, 5.007, 11.956], [4.763, 9.122, 11.862], [4.483, 3.275, 10.028], [7.063, 6.978, 11.6], [8.782, 1.195, 10.944], [10.089, 4.214, 9.834], [4.936, 7.294, 7.013], [3.612, 2.595, 12.981], [0.605, 3.225, 10.614], [6.409, 2.52, 7.82], [6.594, 1.3, 8.882], [6.242, 6.45, 7.46], [1.842, 2.946, 9.584], [8.523, 5.543, 8.44], [9.615, 8.739, 11.428], [10.264, 0.127, 6.261], [8.138, 1.254, 9.439], [1.045, 4.035, 11.936], [2.816, 8.627, 18.107], [5.296, 2.486, 12.771], [5.755, 7.88, 12.024], [9.132, 2.937, 5.924], [0.816, 5.0, 5.848], [6.099, 10.469, 8.071], [2.227, 7.986, 10.339], [6.217, 2.586, 6.195], [9.75, 4.507, 8.314], [2.039, 6.478, 12.525], [9.269, 3.171, 7.529], [0.504, 5.069, 7.446], [4.152, 6.164, 6.137], [0.719, 6.55, 5.284], [4.38, 9.397, 10.285], [3.755, 4.588, 6.367], [3.528, 4.261, 12.764], [2.544, 9.824, 8.442], [3.454, 4.271, 7.931], [9.888, 8.489, 9.848], [7.463, 6.754, 8.453], [2.894, 1.641, 11.93], [7.642, 1.751, 11.994], [3.888, 0.28, 6.447], [4.923, 3.544, 5.869], [3.285, 8.655, 9.339], [9.679, 10.195, 7.724], [10.858, 10.037, 16.937], [3.881, 2.941, 20.703], [1.156, 2.933, 20.898], [5.286, 8.183, 21.193], [3.914, 1.184, 22.654], [9.165, 1.185, 22.655], [6.938, 2.506, 16.492], [1.698, 7.902, 15.052], [1.149, 6.43, 20.902], [9.159, 4.684, 22.669], [10.138, 4.806, 18.951], [4.582, 4.649, 18.945], [3.297, 8.838, 12.574], [10.028, 2.762, 16.463], [10.532, 4.68, 21.194], [3.909, 4.682, 22.664], [1.475, 1.178, 22.713], [2.008, 6.009, 17.851], [3.873, 6.427, 20.706], [10.588, 8.212, 19.1], [9.123, 6.427, 20.708], [3.755, 6.525, 18.593], [9.132, 2.943, 20.708], [1.156, 9.928, 20.894], [5.266, 1.158, 19.099], [9.944, 6.538, 16.498], [2.623, 2.932, 22.286], [9.162, 8.181, 22.659], [6.857, 7.413, 15.292], [6.721, 8.187, 22.723], [4.455, 9.883, 18.455], [9.762, 2.886, 18.442], [10.576, 1.161, 19.084], [4.532, 6.405, 16.715], [5.285, 4.684, 21.193], [7.874, 2.936, 22.29], [6.402, 9.932, 20.902], [3.05, 2.217, 14.416], [7.884, 2.392, 18.174], [5.129, 8.068, 19.106], [9.021, 9.235, 14.659], [1.32, 4.544, 14.993], [5.45, 9.674, 16.724], [1.471, 8.181, 22.718], [1.304, 6.189, 16.092], [6.725, 1.184, 22.716], [10.537, 8.179, 21.19], [6.718, 4.684, 22.722], [10.878, 9.452, 15.163], [5.291, 1.186, 21.19], [3.91, 8.18, 22.661], [7.869, 6.433, 22.294], [6.406, 2.936, 20.9], [3.897, 2.693, 18.463], [6.399, 6.435, 20.907], [1.276, 9.907, 18.634], [3.88, 9.931, 20.705], [6.439, 5.989, 16.592], [7.334, 9.26, 16.046], [7.518, 5.961, 18.165], [2.622, 9.928, 22.286], [6.952, 4.334, 15.594], [9.132, 9.931, 20.706], [9.322, 6.705, 18.458], [1.468, 4.679, 22.72], [10.542, 1.18, 21.188], [7.872, 9.932, 22.288], [2.844, 0.715, 18.413], [7.463, 0.857, 15.532], [2.618, 6.428, 22.29], [2.239, 3.032, 17.35], [1.351, 2.699, 15.68], [3.937, 8.322, 15.676], [5.063, 2.597, 16.874], [7.95, 10.532, 18.97], [8.765, 6.641, 14.384], [7.016, 5.56, 12.246], [9.054, 11.35, 14.476], [2.023, 0.859, 13.341], [0.62, 0.809, 14.45], [3.432, 1.186, 9.91], [8.186, 8.638, 17.609], [6.284, 4.168, 10.744], [5.705, 4.6, 13.744]]}, "run_times": ["melt and quench of 2 cells with the learned potential PET-MAD, 64 runs (156 atoms): 2,071 to 7,393 s each on 4 vCPUs (AMD EPYC, Intel Xeon).", "r²SCAN relaxation, 126 runs (156 atoms): 105 to 1,042 s each on 16 vCPUs (AMD EPYC, Intel Xeon).", "HSE06 single point, 4 runs (156 atoms): 309 to 415 s each on 16 vCPUs (AMD EPYC)."]}